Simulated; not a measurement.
{"formula": "Ni2ZrIn", "space_group": "Fm-3m", "property": "surface energy and work function", "of": {"face": "(1 0 0)", "terminations": ["ZrIn, with 2 Ni at 1.57 Å beneath it as cut", "2 Ni, with ZrIn at 1.57 Å beneath it as cut"]}, "method": {"name": "r²SCAN on a slab", "program": "dft", "known_error": "In our r²SCAN tests, work functions were 0.2 eV too low on average and up to 0.7 (37 faces of 16 crystals), and five elements' mean surface energies within 21% of measurement; compounds' are untested."}, "notes": ["The slab has no spin, so any moment that Ni would take up at the face is left out.", "The surface stress is rough: in our test on one face of a metal, it went from 0.8 to 1.9 N/m with the mesh and the thickness.", "The cut breaks 20.4 Ni–In (2.71 Å), 20.4 Ni–Zr (2.71 Å), 10.2 Ni–Ni (3.13 Å) and 10.2 Zr–In (3.13 Å) bonds per nm², for the two new faces together.", "The slab's two sides differ, so its energy and stress are their means, and any pair of numbers is in the order of the terminations.", "The slab is bare and stoichiometric. A learned potential (PET-OMat) chose its cut and starting positions, from which r²SCAN relaxed it, with its middle held. A reconstruction may have been missed, and no other thickness was tried."], "structure": {"cell": {"a": 6.269}, "sites": [["Ni", "8c", 0.25, 0.25, 0.25], ["Zr", "4a", 0, 0, 0], ["In", "4b", 0.5, 0.5, 0.5]], "relaxed_in": "r²SCAN", "starting_structure": "a calculated one from the Materials Project", "slab": {"atoms": 20, "thickness_A": 15.7, "surface_cell": {"a": 4.43, "b": 4.43, "gamma": 90.0}}}, "values": {"mean_surface_energy_J_per_m2": 2.05, "work_function_eV": [3.98, 4.42], "mean_tensile_surface_stress_averaged_over_directions_N_per_m": 2.2, "outer_atoms_move_out_from_slab_middle_A": [{"Zr": -0.07, "In": 0.06}, {"Ni": -0.17}]}, "ground_state": {"method": "r²SCAN", "program": "dft", "energy_above_hull_meV_per_atom": 1, "magnetic_order": "none"}, "notes_on_the_results": {"notes": ["Another cut of this face gives 2.09 J/m²."]}, "run_times": {"this_property": ["The learned potential PET-OMat, first guess at the structure, which DFT may not use (4 atoms): 13 s on 4 vCPUs (Intel Xeon).", "The learned potential PET-OMat, screening and relaxations of candidate slabs, 3 runs (at most 112 atoms): from 19 s (1 face) to 2.1 min (8 faces) on 16 vCPUs, summing to 2.9 min.", "r²SCAN relaxation in a fixed cell, 5 runs (cell with vacuum): from 18 s (16 atoms, 81 k-points, 5 steps) to 89 s (40 atoms, 36 k-points, 5 steps) on 16 vCPUs (AMD EPYC), summing to 3.5 min.", "r²SCAN single point, 6 runs: from 21 s (16 atoms, 169 k-points, cell with vacuum) to 66 s (32 atoms, 104 k-points, cell with vacuum) on 16 vCPUs (AMD EPYC), summing to 4.0 min.", "r²SCAN single point, 4 runs: from 34 s (4 atoms, 3,042 k-points) to 67 s (4 atoms, 3,510 k-points) on 4 vCPUs (AMD EPYC), summing to 3.3 min.", "Together these used 3.0 vCPU-hours.", "These runs were for 5 cuts of its faces together."]}}